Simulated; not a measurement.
{"formula": "La2MnNiSi4", "space_group": "Amm2", "property": "magnetic ordering temperature, exchange couplings and magnons", "method": {"name": "r²SCAN linear response, with a classical Monte Carlo", "program": "The DFT code and UppASD 6.0.2"}, "notes": ["The spins are turned slightly, with all the electrons free to relax, and the energy is mapped on E = −Σ J e·e over pairs of unit vectors, so a positive J favours parallel spins.", "The model leaves out anisotropy, which can hold a collinear order against a small gain.", "The Curie–Weiss temperature is much rougher than an ordering temperature, and can have the wrong sign where couplings compete.", "A coupling's neighbours are the number of such pairs that an atom of its first site has, on average.", "The remaining notes are on the crystal's structure and ground state.", "r²SCAN can give a metal moments that are too large, or that the real one lacks, and can choose the wrong order."], "caution": "Some of these results are doubtful; see the notes after them.", "structure": {"cell": {"a": 4.127, "b": 4.245, "c": 17.173}, "sites": [["La", "2a", 0, 0, 0], ["La", "2b", 0.5, 0, 0.2074], ["Mn", "2a", 0, 0, 0.3528], ["Ni", "2b", 0.5, 0, 0.8546], ["Si", "2a", 0, 0, 0.6391], ["Si", "2a", 0, 0, 0.7834], ["Si", "2b", 0.5, 0, 0.4252], ["Si", "2b", 0.5, 0, 0.5672]], "relaxed_in": "r²SCAN", "starting_structure": "a calculated one from the Open Quantum Materials Database"}, "values": {"neel_temperature_K": null, "mean_field_temperature_K": null, "curie_weiss_temperature_K": 189, "model_keeps_the_order": false, "magnon_bandwidth_meV": null, "mean_spins_with_what_they_induce_μB": {"Mn": 3.77}, "chief_couplings": [{"pair": "Mn–Mn", "distance_Å": 4.13, "neighbours": 2, "spins": "parallel", "J_meV": 5.2}, {"pair": "Mn–Mn", "distance_Å": 4.24, "neighbours": 2, "spins": "parallel", "J_meV": 21.6}, {"pair": "Mn–Mn", "distance_Å": 8.49, "neighbours": 2, "spins": "parallel", "J_meV": 4.1}, {"pair": "Mn–Mn", "distance_Å": 8.85, "neighbours": 4, "spins": "opposed", "J_meV": 3.8}, {"pair": "Mn–Mn", "distance_Å": 9.44, "neighbours": 4, "spins": "parallel", "J_meV": -1.6}, {"pair": "Mn–Mn", "distance_Å": 9.76, "neighbours": 8, "spins": "opposed", "J_meV": -2.4}]}, "ground_state": {"method": "r²SCAN", "program": "dft", "energy_above_hull_meV_per_atom": 42, "magnetic_order": "antiferromagnetic"}, "notes_on_the_results": {"notes": ["In this calculation it is a metal. The moment on Ni (0.21 μB) counts as induced, and not as a spin. Induced moments are by Hirshfeld's partitioning.", "All of one atom's couplings add up to: Mn +62.4 meV. In such a sum each counts as positive where it favours this order. The model fades them out between 12 and 24 Å, and each sum is of the faded ones, though the chief couplings are given whole. In the model, parallel spins lie 6.8 meV per spin above this order, with the structure held.", "Cooled in UppASD, the model ends in a spiral or canted state, 10 meV per spin below this order. That gain is 25.1% of the cooled state's energy. In that state the Mn–Mn pairs at 4.13 Å that are parallel in this order have a mean cosine of −0.96, and the Mn–Mn pairs at 8.85 Å that are opposed in this order have a mean cosine of +1.00.", "In a classical Monte Carlo (UppASD) the cooled state orders at 224 K, against 322 K in mean field. Since that state isn't the collinear order that was calculated, neither of its temperatures is given as a value. Couplings from small turns may not hold so far from the calculated order, so they suggest only that turning some spins would lower it. In one direction its order has next to no stiffness, since its layers or chains are hardly coupled or since couplings cancel, and a lone layer or chain of such spins never quite orders. So the Monte Carlo's figure is only an estimate: the temperature at which the order spreads across the finite sample that was simulated, or across one of its layers. Whether and where the real crystal orders would depend on its anisotropy and on quantum fluctuations, which are left out.", "The response is on a k-mesh of 288 points, with a smearing of 0.1 eV.", "A metal's distant couplings converge slowly. In our test on 142 metals of up to 16 atoms, by the force theorem, a k-mesh 1.5 times as fine, with the couplings faded out by 36 Å, changed the mean-field temperature by a median 1%. It changed those stiffnesses and magnon speeds that we would give as values by a median 3%, and one in ten by over 14%, and it reversed the order's stability against small turns in 9 of the metals."]}, "run_times": {"this_property": ["r²SCAN single point (16 atoms, 50 k-points, spin-polarised, light settings): 40 s on 4 vCPUs (Intel Xeon).", "r²SCAN single point with exchange couplings (16 atoms, 288 k-points, spin-polarised): 3.4 min on 60 vCPUs (Intel Xeon).", "UppASD, classical Heisenberg Monte Carlo temperature scan with the model's ground state (2 spins and 374 couplings per cell, supercells of some thousands of spins): 9.0 min on 2 vCPUs (AMD EPYC).", "Together these used 3.8 vCPU-hours."]}}